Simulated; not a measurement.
{"material": "amorphous SiO₂/largely crystalline HfO₂ with an oxide layer of 75% Tm and 25% In", "family": "dipole layers between amorphous silica and largely crystalline hafnia", "design": {"dopant": "Tm", "codopant": "In", "share": 25}, "added_cations_1e14_per_cm2": {"In": 1.81, "Tm": 5.44}, "method": "Learned potentials made this structure. NEP89 quenched the two films, and PET-MAD relaxed them, and then, with every mass set to 25 u, melted the middle of the stack at 5000 K, held it at 3200 K for 4.5 ps, cooled it to 1400 K in 9 ps and then to 100 K, and relaxed it. r²SCAN in our DFT code at 500 eV (PAW, Γ point, dipole correction) then relaxed it for up to 12 steps, towards 0.12 eV/Å. Atoms tagged 0 stayed where the potentials put them, and those tagged 2 moved as one body. The undoped stacks' and crystalline oxides' values were calculated beforehand in our DFT code, with the same PAW files. A threshold shift is the vacuum step of a blank, which is the same stack with a layer of HfO₂, less this stack's. The learned potential is poor for open 4f shells, so it melted Lu in place of Tm, and only the DFT relaxation tells the two apart. There Tm is trivalent, with its 4f electrons held in the core, so their levels are left out of the gap.", "check_against_measurements": "This method missed its check: for six elements, differences between mean shifts were 0.32 V off, where 0.25 was allowed and predicting no change gives 0.44. That supports a large change's direction, and not its size. The other quantities are unchecked. No measured shift was compared for In. No measured shift was compared for Tm.", "limits": "There is no silicon channel, gate metal or fixed charge, and the layer was put at the interface by hand. The potentials have no explicit long-range electrostatics. PET-MAD's energies favour large dipoles more than r²SCAN's do, so it probably exaggerates differences between layers. The slab's free faces can set its gap. The melt's height is fixed by an assumed volume for each oxide, which the added thickness mostly repeats.", "note": "This is one small glass. Its step scatters from glass to glass by 0.6 to 1.2 V, depending on the layer, so only the mean of many is a prediction. A state's shares are as our DFT code divides it among the atoms, and another division would give other shares.", "caution": "Some of these results are doubtful; see the notes after them.", "zero_of_the_shifts": "The blank only adds HfO₂ to HfO₂, which should shift nothing, yet its vacuum step lies 0.26 ± 0.05 V from that of the stack with no layer, for an unknown cause. So the zero of these shifts is unsure by about that much, and those from the blank were mostly more negative than the measured ones. This layer's mean shift is negative from the blank and positive from the stack with no layer, so the calculation doesn't show which way it moves a threshold.", "threshold_shift_of_all_cells_V": {"mean": -0.171, "standard_error": 0.075, "cells": 128, "mean_from_the_stack_with_no_layer": 0.094}, "r2SCAN": {"vacuum_step_hafnia_less_silica_eV": -1.758, "slab_gap_eV": 3.967, "highest_filled_state_shares": {"O": 0.95, "Si": 0.04, "Hf": 0.0, "In": 0.0, "Tm": 0.01}, "lowest_empty_state_shares": {"O": 0.42, "Si": 0.01, "Hf": 0.52, "In": 0.04, "Tm": 0.01}, "threshold_shift_V": 0.742, "largest_force_left_eV_per_angstrom": 0.263, "dopants": {"In": {"effective_coordination_number": 4.33, "oxygen_bond_angstrom": 2.107, "share_of_its_oxygens_on_Si": 0.75, "share_of_its_oxygens_on_Hf": 0.25}, "Tm": {"effective_coordination_number": 4.76, "oxygen_bond_angstrom": 2.207, "share_of_its_oxygens_on_Si": 0.55, "share_of_its_oxygens_on_Hf": 0.3}}, "Si_O_Si_bridges": 40, "oxygens_on_one_Si": 16, "O_O_bonds": 0}, "structure_from_the_learned_potentials": {"cell_angstrom": [10.5, 10.5, 29.0], "elements": "O Si O O O Si Si Si Si O O Si O O O O Si O O O O O O Si O Si O O O O O Si O O O O Si O O Si O O Si O Si Si O O O Si Si Si Si O Si Si O Si O O O Si Si O O O O O O O O O O Hf O O O Hf Hf Hf O O O Hf O O O O Hf Hf Hf Hf O Hf Hf O O O O O Hf Hf O O O Hf Hf Hf O O O O O O O Hf O O O O O O O Hf O O Hf Hf Hf O O Hf O O O O Hf O O O O O O Hf O In O Tm In O O O O Tm O Tm Tm Tm O O O O Tm O", "tags": "10011101111111000001100011010111011110101011100001010001110100000111000122221112212121111111212211222121222122221112111221121212211122112211221211111111111111111111", "positions_angstrom": [[4.383, 0.892, 11.334], [4.524, 10.298, 5.721], [1.972, 4.996, 6.267], [3.009, 0.104, 9.345], [2.102, 5.267, 10.475], [1.817, 6.685, 11.257], [3.104, 3.962, 6.837], [1.78, 5.818, 14.048], [5.362, 10.101, 11.252], [1.906, 0.312, 11.741], [2.843, 6.994, 14.336], [10.248, 5.619, 16.56], [2.579, 2.602, 10.217], [9.002, 4.174, 11.136], [4.598, 0.019, 7.359], [3.506, 0.895, 5.057], [0.924, 6.164, 6.732], [7.426, 4.479, 6.114], [9.435, 8.549, 8.431], [1.042, 2.163, 13.759], [6.879, 0.134, 11.481], [1.912, 10.171, 6.662], [0.801, 6.593, 8.301], [9.848, 1.529, 6.065], [2.521, 4.373, 14.152], [8.257, 0.406, 15.7], [3.828, 8.836, 5.496], [8.924, 1.705, 11.779], [4.62, 3.964, 6.17], [3.093, 7.553, 11.596], [4.56, 4.237, 10.555], [10.318, 7.438, 9.269], [3.237, 8.404, 8.015], [7.188, 3.284, 13.11], [5.792, 5.512, 14.912], [3.787, 1.441, 17.85], [2.878, 1.038, 10.663], [7.57, 10.186, 7.314], [1.075, 6.138, 12.631], [2.565, 8.672, 6.541], [0.812, 7.755, 10.491], [9.697, 3.078, 6.472], [7.959, 3.061, 11.743], [5.226, 9.178, 12.565], [6.033, 4.147, 9.916], [2.15, 1.126, 5.94], [9.974, 0.565, 7.378], [9.91, 5.659, 6.348], [6.497, 2.114, 6.701], [3.08, 4.142, 9.882], [7.138, 0.727, 6.13], [8.451, 0.283, 11.132], [8.919, 4.444, 6.82], [8.658, 4.427, 8.438], [4.135, 9.626, 8.644], [8.493, 5.126, 9.919], [5.256, 9.361, 9.783], [2.252, 2.784, 14.564], [6.092, 4.233, 8.316], [0.558, 5.848, 15.169], [2.488, 2.455, 6.836], [8.942, 10.105, 8.196], [6.124, 3.7, 6.773], [1.508, 7.546, 6.058], [8.492, 1.073, 5.286], [6.935, 5.434, 10.297], [8.699, 0.349, 9.573], [9.186, 6.541, 9.937], [3.309, 4.565, 8.302], [6.03, 0.002, 5.185], [0.724, 1.404, 5.208], [6.838, 2.861, 10.525], [3.681, 2.845, 22.125], [5.431, 3.962, 22.406], [0.184, 5.372, 21.924], [5.424, 5.333, 23.875], [1.882, 4.182, 20.222], [7.185, 0.563, 19.892], [7.066, 5.472, 19.762], [7.184, 1.379, 23.515], [7.182, 0.122, 21.934], [6.935, 4.435, 18.085], [1.93, 0.083, 23.887], [5.417, 2.901, 18.274], [7.178, 8.096, 22.116], [5.406, 9.493, 20.326], [2.031, 9.521, 20.338], [3.769, 9.608, 15.004], [1.64, 8.39, 18.672], [3.703, 0.245, 19.721], [0.354, 5.542, 19.781], [2.053, 2.842, 18.118], [3.669, 5.373, 21.924], [8.735, 3.044, 17.779], [8.935, 3.961, 22.409], [8.928, 5.335, 23.876], [7.18, 1.902, 18.324], [5.464, 4.146, 20.253], [8.936, 0.083, 23.886], [5.432, 0.084, 23.889], [5.429, 9.214, 22.416], [3.688, 5.319, 19.853], [3.678, 0.121, 21.932], [7.11, 9.71, 18.362], [0.184, 2.846, 22.126], [3.675, 6.624, 23.51], [1.932, 3.963, 22.412], [0.099, 0.749, 19.89], [0.183, 0.123, 21.928], [0.177, 8.097, 22.119], [5.435, 2.526, 23.935], [1.924, 7.776, 23.939], [8.988, 4.665, 19.981], [5.231, 6.626, 19.707], [2.043, 1.498, 19.718], [3.682, 1.376, 23.515], [5.615, 7.604, 16.798], [9.523, 7.079, 16.831], [10.369, 7.408, 19.309], [1.934, 2.525, 23.943], [5.429, 7.773, 23.937], [2.265, 6.652, 19.511], [5.309, 1.507, 19.905], [7.176, 6.626, 23.505], [0.062, 2.394, 18.409], [7.174, 5.372, 21.92], [5.69, 8.281, 18.655], [8.929, 9.214, 22.412], [0.183, 1.374, 23.516], [8.696, 1.836, 16.256], [3.729, 9.096, 18.292], [8.957, 8.678, 18.39], [7.185, 2.847, 22.122], [8.925, 7.776, 23.936], [9.151, 9.62, 11.953], [8.933, 9.645, 16.54], [1.927, 9.214, 22.413], [3.677, 8.097, 22.125], [8.865, 1.666, 20.168], [3.676, 4.15, 18.222], [1.928, 5.334, 23.886], [8.932, 2.526, 23.942], [8.87, 9.572, 20.258], [0.177, 6.628, 23.509], [3.763, 2.154, 14.33], [0.178, 0.468, 13.044], [1.963, 2.712, 16.176], [3.605, 7.892, 16.051], [10.126, 8.377, 15.202], [0.626, 5.001, 17.8], [8.959, 4.641, 16.423], [0.931, 9.207, 13.915], [6.676, 0.104, 15.318], [2.929, 9.012, 13.073], [8.149, 7.712, 14.533], [4.622, 0.85, 15.814], [7.234, 6.37, 15.982], [7.32, 9.311, 13.491], [8.918, 0.142, 14.241], [1.606, 8.042, 16.753], [7.558, 7.175, 18.793], [0.208, 9.889, 18.429], [5.518, 3.643, 14.33], [5.597, 2.752, 16.269]]}, "structure_after_r2SCAN": {"cell_angstrom": [10.5, 10.5, 29.0], "elements": "O Si O O O Si Si Si Si O O Si O O O O Si O O O O O O Si O Si O O O O O Si O O O O Si O O Si O O Si O Si Si O O O Si Si Si Si O Si Si O Si O O O Si Si O O O O O O O O O O Hf O O O Hf Hf Hf O O O Hf O O O O Hf Hf Hf Hf O Hf Hf O O O O O Hf Hf O O O Hf Hf Hf O O O O O O O Hf O O O O O O O Hf O O Hf Hf Hf O O Hf O O O O Hf O O O O O O Hf O In O Tm In O O O O Tm O Tm Tm Tm O O O O Tm O", "tags": "10011101111111000001100011010111011110101011100001010001110100000111000122221112212121111111212211222121222122221112111221121212211122112211221211111111111111111111", "positions_angstrom": [[4.364, 0.767, 11.42], [4.524, 10.298, 5.721], [1.972, 4.996, 6.267], [3.049, 0.155, 9.338], [2.209, 5.427, 10.478], [1.937, 6.878, 11.22], [3.104, 3.962, 6.837], [2.171, 6.0, 13.975], [5.469, 10.08, 11.214], [1.873, 0.476, 11.704], [3.233, 7.188, 14.158], [10.842, 5.942, 16.631], [2.686, 2.679, 10.243], [9.026, 4.243, 11.131], [4.598, 0.019, 7.359], [3.506, 0.895, 5.057], [0.924, 6.164, 6.732], [7.426, 4.479, 6.114], [9.435, 8.549, 8.431], [1.317, 2.379, 13.915], [6.917, 0.278, 11.422], [1.912, 10.171, 6.662], [0.801, 6.593, 8.301], [9.848, 1.529, 6.065], [2.994, 4.56, 13.976], [8.617, 0.702, 15.776], [3.828, 8.836, 5.496], [8.924, 1.814, 11.822], [4.62, 3.964, 6.17], [3.16, 7.843, 11.497], [4.6, 4.369, 10.569], [10.346, 7.469, 9.264], [3.237, 8.404, 8.015], [7.209, 3.546, 13.135], [5.903, 5.94, 15.234], [4.21, 2.011, 17.907], [2.921, 1.095, 10.65], [7.57, 10.186, 7.314], [1.305, 6.325, 12.654], [2.565, 8.672, 6.541], [0.839, 7.845, 10.466], [9.697, 3.078, 6.472], [7.964, 3.179, 11.777], [5.462, 9.137, 12.518], [6.055, 4.226, 9.914], [2.15, 1.126, 5.94], [9.974, 0.565, 7.378], [9.91, 5.659, 6.348], [6.497, 2.114, 6.701], [3.125, 4.238, 9.898], [7.138, 0.727, 6.13], [8.512, 0.37, 11.159], [8.919, 4.444, 6.82], [8.658, 4.427, 8.438], [4.135, 9.626, 8.644], [8.523, 5.171, 9.899], [5.302, 9.377, 9.742], [2.574, 3.036, 14.61], [6.092, 4.233, 8.316], [1.118, 5.943, 15.219], [2.488, 2.455, 6.836], [8.942, 10.105, 8.196], [6.124, 3.7, 6.773], [1.508, 7.546, 6.058], [8.492, 1.073, 5.286], [6.967, 5.513, 10.256], [8.798, 0.343, 9.603], [9.234, 6.57, 9.954], [3.309, 4.565, 8.302], [6.03, 0.002, 5.185], [0.724, 1.404, 5.208], [6.836, 2.952, 10.578], [4.253, 3.497, 22.176], [6.003, 4.613, 22.457], [0.756, 6.024, 21.975], [5.996, 5.984, 23.926], [2.456, 4.751, 20.284], [7.678, 1.14, 19.908], [7.609, 5.999, 19.793], [7.756, 2.03, 23.566], [7.754, 0.774, 21.985], [7.345, 5.03, 18.049], [2.502, 0.734, 23.938], [5.88, 3.442, 18.19], [7.75, 8.748, 22.168], [6.002, 10.114, 20.395], [2.54, 10.122, 20.367], [4.334, 9.704, 14.996], [2.333, 8.855, 18.662], [4.221, 0.87, 19.794], [0.918, 6.101, 19.864], [2.561, 3.419, 18.162], [4.241, 6.024, 21.975], [9.308, 3.314, 17.857], [9.507, 4.612, 22.46], [9.5, 5.987, 23.927], [7.596, 2.411, 18.29], [6.006, 4.75, 20.33], [9.508, 0.735, 23.937], [6.004, 0.735, 23.94], [6.001, 9.865, 22.467], [4.246, 5.894, 19.906], [4.25, 0.773, 21.983], [7.693, 10.252, 18.441], [0.756, 3.497, 22.178], [4.247, 7.275, 23.561], [2.504, 4.615, 22.464], [0.714, 1.176, 19.839], [0.755, 0.775, 21.979], [0.749, 8.749, 22.17], [6.007, 3.177, 23.986], [2.496, 8.428, 23.99], [9.528, 5.218, 20.094], [5.785, 7.21, 19.725], [2.564, 2.105, 19.82], [4.254, 2.028, 23.566], [6.245, 8.049, 16.92], [10.153, 7.432, 16.765], [10.962, 7.911, 19.258], [2.506, 3.177, 23.994], [6.001, 8.425, 23.988], [2.797, 7.263, 19.84], [5.821, 2.124, 19.913], [7.748, 7.278, 23.556], [0.668, 2.708, 18.309], [7.746, 6.023, 21.971], [6.233, 8.877, 18.712], [9.501, 9.865, 22.463], [0.755, 2.026, 23.567], [9.174, 2.091, 16.335], [4.349, 9.792, 18.384], [9.55, 9.169, 18.447], [7.757, 3.498, 22.173], [9.497, 8.427, 23.987], [9.156, 9.738, 12.073], [9.348, 9.931, 16.547], [2.499, 9.865, 22.464], [4.249, 8.748, 22.176], [9.422, 2.213, 19.924], [4.208, 4.751, 18.247], [2.5, 5.985, 23.937], [9.504, 3.178, 23.993], [9.517, 10.152, 20.282], [0.749, 7.279, 23.56], [4.031, 2.288, 14.43], [0.358, 0.751, 13.093], [2.4, 3.292, 16.207], [4.4, 7.759, 15.839], [10.222, 8.642, 15.013], [1.223, 5.413, 17.924], [9.541, 4.963, 16.6], [1.197, 9.487, 13.98], [7.021, 0.407, 15.484], [3.198, 9.206, 13.122], [8.294, 7.938, 14.613], [4.952, 1.04, 15.94], [7.62, 6.554, 16.235], [7.414, 9.555, 13.592], [9.158, 0.4, 14.269], [2.678, 7.96, 17.002], [8.15, 7.696, 18.851], [0.853, 10.316, 18.338], [5.541, 4.067, 14.367], [5.929, 3.099, 16.208]]}, "notes_on_the_results": {"known_limit": "Where our DFT code holds a lanthanide's 4f shell in the core, it uses pslibrary's PAW files with an added f projector. That projector was set by agreement with VASP, so a repeat in VASP isn't wholly independent. "}, "run_times": ["melt and quench of 2 cells with the learned potential PET-MAD, 64 runs (164 atoms): 2,062 to 6,628 s each on 4 vCPUs (AMD EPYC, Intel Xeon).", "r²SCAN relaxation in our DFT code, 128 runs (164 atoms): 166 to 1,168 s each on 16 vCPUs (AMD EPYC, Intel Xeon).", "HSE06 single point in our DFT code, 4 runs (164 atoms): 522 to 1,091 s each on 16 vCPUs (AMD EPYC, Intel Xeon)."]}